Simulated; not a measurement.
{"formula": "RaMgSi", "space_group": "P4/nmm", "property": "band gap", "method": {"name": "HSE06, without phonons or spin–orbit coupling, but for the values that name the coupling", "program": "dft", "known_error": "In our tests HSE06 closed several narrow gaps, of up to 0.3 eV, and an optical one of 0.75 eV. A zero can also be false where the real crystal has a lower symmetry."}, "notes": ["The remaining notes are on the crystal's structure and ground state.", "Nearly all the compounds of Ra from which the hull is built are copies of like elements' compounds, so a missing competing phase is likelier than usual."], "structure": {"origin_choice": 2, "cell": {"a": 4.707, "c": 8.125}, "sites": [["Ra", "2c", 0.25, 0.25, 0.3382], ["Mg", "2a", 0.75, 0.25, 0], ["Si", "2c", 0.25, 0.25, 0.8055]], "relaxed_in": "r²SCAN", "starting_structure": "a guess, made by putting other elements into another crystal's structure, with its cell estimated from like compounds, by learned potentials and a fit to DFT's volumes"}, "values": {"band_gap_eV": 0.0, "band_gap_with_spin_orbit_eV": 0.0}, "ground_state": {"method": "r²SCAN", "program": "dft", "energy_above_hull_meV_per_atom": 0, "band_gap_eV": 0.0, "band_gap_with_spin_orbit_eV": 0.0, "magnetic_order": "none"}, "notes_on_the_results": {"notes": ["The valence and conduction bands overlap, by at least 0.32 eV.", "When HSE06 is made self-consistent with spin–orbit coupling, any gap is still under 0.05 eV."]}, "run_times": {"this_property": ["HSE06 single point with band energies (6 atoms, 108 k-points, bands at 3 k-points): 20 s on 16 vCPUs (Intel Xeon).", "HSE06+SOC single point with band energies (6 atoms, 108 k-points, bands at 2 k-points): 52 min on 32 vCPUs (AMD EPYC).", "Together these used 28 vCPU-hours."]}}